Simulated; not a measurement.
{"formula": "VCl3", "space_group": "R-3", "property": "relaxed structure and ground state", "method": {"name": "r²SCAN", "program": "VASP 6.6.1", "in_general": "The crystal is relaxed with density functional theory in VASP, a plane-wave PAW code, using r²SCAN, a meta-GGA functional, with spin. DFT starts from a learned potential's guess (PET-MAD or PET-OMat) where that lies near the starting structure, and from the starting structure too where the guess goes far. A few collinear magnetic orders are tried wherever a moment survives, and the relaxation keeps the starting symmetry unless such an order lowers it. All this is at 0 K, for perfectly ordered crystals, without zero-point energy, spin–orbit coupling, a Hubbard U or long-range dispersion forces. VASP gives the energies, forces and stresses, and our own optimiser moves the atoms and the cell, with the stress corrected for the finite cutoff."}, "caution": "Some of these results are doubtful; see the notes after them.", "values": {"volume_Å3_per_atom": 24.48, "density_g_per_cm3": 2.67, "formation_energy_eV_per_atom": -1.638, "cohesive_energy_eV_per_atom": 3.76, "band_gap_eV": 0.65, "least_direct_gap_eV": 0.67, "magnetic_order": "ferromagnetic", "net_spin_moment_μB_per_formula_unit": 2.0, "largest_atomic_spin_moment_μB": 1.73}, "structure": {"cell": {"a": 6.119, "c": 18.121}, "sites": [["V", "6c", 0, 0, 0.1666], ["Cl", "18f", 0.0003, 0.3628, 0.4248]], "relaxed_in": "r²SCAN", "starting_structure": "a measured one from the Crystallography Open Database", "before_relaxation": {"space_group": "R-3", "cell": {"a": 6.012, "c": 17.34}, "sites": [["V", "6c", 0, 0, 0.1667], ["Cl", "18f", 0, 0.3333, 0.422]]}}, "measured": ["Measured at an unlisted temperature: a = 6.012 Å and c = 17.340 Å (Klemm and Krose, Zeitschrift für anorganische und allgemeine Chemie 253, 218, 1947; COD 1536707). Cells that old were often given in kX units, and so may be 0.2% too short. The relaxed volume is 8.3% larger. In the measured cell, the relaxed fractional coordinates put every atom within 0.19 Å of its measured place."], "notes_on_the_results": {"notes": ["Relaxed VCl₃: space group R-3, 8 atoms in the primitive cell, 24.48 Å³ per atom, 2.67 g/cm³", "Neighbours: V has 6 Cl at 2.38 Å [VCl₆ octahedron, angles 84 to 95°]. Cl has 2 V at 2.38 Å (96° apart). The shortest V–V distance is 3.53 Å.", "The strongest bonds, judged by their lengths, form layers, and the shortest contact between those is Cl–Cl at 3.85 Å.", "DFT ends in this structure from a learned potential's guess. From the starting structure it ends in a similar one, which isn't clearly lower.", "Formation energy: −1.638 eV per atom, from bcc V (space group Im-3m) and Cl₂ molecules.", "Cohesive energy: 3.76 eV per atom, from free atoms. The elements' own are V 4.65, Cl 1.28. These all leave out spin–orbit coupling, which usually lowers a free atom's energy more than a bound one's, and so would probably lower the crystal's cohesive energy by up to about 0.04 eV per atom.", "Magnetism: undecided, since an order that lay near or below parallel spins in rougher runs has no final run on this structure. The results here are for the lowest that has one, which is ferromagnetic, with a net moment of 2.00 μB per formula unit (μ₀M = 0.238 T). The moments within atomic spheres, whose radii are about 0.4 of each atom's shortest bond and so grow with it, are V 1.73 μB.", "This is the lowest state found from ten collinear starts. On the structure to which parallel spins first relaxed, rougher runs with fewer k-points give the states these energies in meV per V, by the share of V–V pairs that are opposed: 1/3 at 3.58 Å, none at 6.00 Å and 1/3 at 6.99 Å, −74; 1/3 at 3.58 Å, none at 6.00 Å and 4/9 at 6.99 Å, −68; 2/3 at 3.58 Å, all at 6.00 Å and 1/3 at 6.99 Å, −50; 2/3 at 3.58 Å, none at 6.00 Å and 2/3 at 6.99 Å, −50; parallel, 0; all at 3.58 Å, none at 6.00 Å and 2/3 at 6.99 Å, +172. With each relaxed and with the full k-points, the best other state lies 4.3 meV per V higher. The list leaves out further states, from +1.4 up. In the list, the states at 0 and +172 are metals.", "Parallel spins gain 108 meV per V by a distortion that changes the crystal's symmetry, to which an opposed order led.", "That distortion strains the crystal by up to 1.7% and shifts atoms by up to 0.04 Å, which is averaged out in the structure above. Before that averaging, V has 6 Cl at 2.33 to 2.43 Å.", "Another order, which lay 50 meV per V below parallel spins in the rougher runs, has no final run on this state's structure. So their lead may be smaller, and none is counted.", "The list is from before parallel spins gained 108 meV per V, so its differences hold much of that gain, and aren't couplings of the spins.", "Band gap (r²SCAN): 0.65 eV, indirect, from the zone-boundary point k = (0.5, 0, 0.5) to Γ. Both edges belong to the majority spin. The least direct gap within one spin is 0.67 eV, at the zone-boundary point k = (0.5, 0, 0.5). Here k is in the reciprocal axes of the conventional cell."], "on_the_method": {"caveats": ["Another order, which lay 50 meV per V below parallel spins in the rougher runs, has no final run on this state's structure. So their lead may be smaller, and none is counted."]}}, "run_times": {"this_calculation": ["VASP, r²SCAN single point, 15 runs (light settings): from 79 s (8 atoms, 4×4×4 k-mesh) to 7.4 min (16 atoms, 49 k-points, spin-polarised) on 4 vCPUs (AMD EPYC), summing to 53 min.", "VASP, r²SCAN single point, 18 runs (spin-polarised): from 2.6 min (8 atoms, 128 k-points) to 2.3 h (32 atoms, 32 k-points, light settings) on 16 vCPUs, summing to 7.1 h.", "The learned potential PET-OMat, finite-difference Hessian to precondition DFT's relaxation, 13 runs: from 8 s (8 atoms) to 14 s (32 atoms) on 4 vCPUs, summing to 2.3 min.", "VASP, r²SCAN relaxation, 8 runs (spin-polarised): from 2.4 min (8 atoms, 3×3×3 k-mesh, 4 steps) to 2.0 h (16 atoms, 24 k-points, 12 steps) on 16 vCPUs, summing to 2.8 h.", "VASP, r²SCAN relaxation, 5 runs (spin-polarised): from 33 min (16 atoms, 75 k-points, 3 steps) to 3.5 h (32 atoms, 12 k-points, 12 steps) on 32 vCPUs (AMD EPYC), summing to 8.2 h.", "VASP, r²SCAN single point with band energies (8 atoms, 5×5×5 k-mesh, bands at 420 k-points, spin-polarised): 13 min on 16 vCPUs (AMD EPYC).", "Together these used 426 vCPU-hours."]}}